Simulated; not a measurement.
{"film": "amorphous In–Ga–Zn oxide (In:Ga:Zn = 1:1:4)", "defect": "none", "method": "Plane-wave PAW DFT in VASP 6.6.1, with the potentials In_d, Ga_d_GW, Zn, O and H, at 450 eV, in a periodic amorphous cell of about 72 metal atoms, made self-consistent at the one k-point (¼, ¼, ¼). Each run begins with a rough one in PBEsol, which in a charged cell gives a BRMIX warning, as it starts from neutral atoms. Every run is a single point at a structure that r²SCAN relaxed in our DFT code, in a cell that a learned potential had quenched. r²SCAN and LAK are meta-GGAs, and HSE06 is a screened hybrid. A shift is a core electron's binding energy, as XPS sees it, less its element's mean in the perfect cell. An initial-state shift has no hole, and is that of the depth of r²SCAN's 1s level, for the metals too. A shift with the hole comes from the cost in total energy of taking an electron from one atom's O 1s, In 3d, Ga 2p or Zn 2p shell and out of the cell, while the valence electrons relax, without spin, and the atoms and the other core electrons are held. That cost less the 1s level's depth is set against its mean over eight O, or two atoms of that metal, drawn at random from the perfect cell, and the difference is added to the initial-state shift. So a cell's drawn atoms of one element have the same mean shift in every method, and the methods' agreement on the metals is partly by construction. The crystals were relaxed in r²SCAN in VASP, and then run likewise. In, Ga and Zn count as bonded to O within 2.65, 2.35 and 2.5 Å, and to H within 2.45, 2.2 and 2.25, and H to O within 1.3.", "film's_making": "The film is modelled by 6 cubic, periodic and stoichiometric cells of 156 atoms, with no surface and no hydrogen of their own. A learned potential cooled each from a melt, at 10 K/ps from 1,900 to 700 K, at no pressure. 2 more of this film's cells were dropped for beginning to crystallise. r²SCAN relaxed the cells to zero pressure, though a cube keeps a shear stress of about 1 GPa, and aged them: it put a vacancy (neutral, and +2) or a proton at each O, or a hydride beside each metal atom, relaxed, undid that and relaxed again, and kept any form that was over 0.04 eV lower with no O–O or metal–metal bond. A wider search can still find lower ones. A sputtered or ALD film isn't made so, and its structure may differ.", "known_errors": "An initial-state shift can have the wrong sign beside a defect: in our first 450 or so defects, r²SCAN's hole added 0.4 to 1.0 eV at a hydroxyl, and took 0.3 to 1.0 eV from a metal with trapped electrons, 0.2 ± 0.1 from a hydride's metal and 0.1 ± 0.2 from an O beside a vacancy. Beside a charged defect that was alone, with no free carriers, the shifts would be roughly 0.2 eV higher for each positive charge and lower for each negative one, which can be 100% of them, and that isn't added. The few drawn atoms leave the zero of the shifts with a hole unsure by about 0.04 eV, or 8% of a shift of 0.5 eV. In five defects' cells, a cutoff of 600 eV or four k-points moved r²SCAN's shifts by at most 0.01 eV, or 2% of their mean size. Between gases, such shifts were within about 5% of those of PySCF with all electrons, though each metal had only two or three gases. No larger cell was tried, and no second code has repeated a film.", "lab_check": "Against hydroxyls' measured O 1s shifts in eight crystalline hydroxides and oxyhydroxides, r²SCAN's were 14% (0.16 eV) off on average, mostly too small, which passes our bar of 25%. LAK's and HSE06's were 12% off. In amorphous InGaZnO₄, ZnGa₂O₄ and ZnAl₂O₄, seven separations of O 1s from a metal's line, less the same in that metal's own oxide, were 92% (0.23 eV) off in r²SCAN, which misses that bar, though the sources themselves scatter by 0.1 to 0.3 eV. The shifts of metal–metal bonds in GaSe and InSe had the right sign and were 33% too small, but are too few for a test. No shift at a vacancy or a hydride was checked.", "series": "XPS shifts: perfect cells of amorphous In–Ga–Zn oxide (In:Ga:Zn = 1:1:4)", "cell": {"name": "cell 1", "atoms": "In12 Ga12 Zn48 O84", "side_Å": 12.49, "film's_density_g/cm³": 5.7}, "atoms": [{"line": "In 3d of atom 1", "neighbours": "O at 1.97, 2.11, 2.12, 2.23 and 2.26 Å; nearest metal Zn at 3.07 Å", "initial-state_shift_in_r²SCAN_eV": -0.37, "shift_with_the_hole_eV": {"r²SCAN": -0.31, "LAK": -0.34, "HSE06": -0.32}}, {"line": "In 3d of atom 4", "neighbours": "O at 2.12, 2.13, 2.15, 2.22 and 2.46 Å; nearest metal Zn at 2.98 Å", "initial-state_shift_in_r²SCAN_eV": 0.41, "shift_with_the_hole_eV": {"r²SCAN": 0.35, "LAK": 0.39, "HSE06": 0.36}}, {"line": "Ga 2p of atom 14", "neighbours": "O at 1.80, 1.85, 1.85 and 1.85 Å; nearest metal Zn at 2.90 Å", "initial-state_shift_in_r²SCAN_eV": -0.11, "shift_with_the_hole_eV": {"r²SCAN": -0.09, "LAK": -0.1, "HSE06": -0.11}}, {"line": "Ga 2p of atom 22", "neighbours": "O at 1.87, 1.88, 1.94, 1.96 and 2.09 Å; nearest metal Zn at 2.98 Å", "initial-state_shift_in_r²SCAN_eV": -0.03, "shift_with_the_hole_eV": {"r²SCAN": -0.06, "LAK": -0.04, "HSE06": -0.04}}, {"line": "Zn 2p of atom 24", "neighbours": "O at 1.95, 1.97, 1.98 and 1.99 Å; nearest metal Zn at 2.85 Å", "initial-state_shift_in_r²SCAN_eV": -0.15, "shift_with_the_hole_eV": {"r²SCAN": -0.2, "LAK": -0.23, "HSE06": -0.2}}, {"line": "Zn 2p of atom 38", "neighbours": "O at 2.02, 2.02, 2.03, 2.14 and 2.33 Å; nearest metal Zn at 2.83 Å", "initial-state_shift_in_r²SCAN_eV": 0.02, "shift_with_the_hole_eV": {"r²SCAN": 0.07, "LAK": 0.09, "HSE06": 0.07}}, {"line": "O 1s of atom 80", "neighbours_(and_how_many_O_each_metal_has)": "Ga at 1.88 Å (5 O), Zn at 1.93 Å (4 O), In at 2.06 Å (5 O)", "initial-state_shift_in_r²SCAN_eV": -0.32, "shift_with_the_hole_eV": {"r²SCAN": -0.27, "LAK": -0.25, "HSE06": -0.25}}, {"line": "O 1s of atom 81", "neighbours_(and_how_many_O_each_metal_has)": "Ga at 1.82 Å (4 O), Zn at 1.94 Å (4 O), Zn at 2.08 Å (5 O)", "initial-state_shift_in_r²SCAN_eV": -0.2, "shift_with_the_hole_eV": {"r²SCAN": -0.18, "LAK": -0.17, "HSE06": -0.19}}, {"line": "O 1s of atom 85", "neighbours_(and_how_many_O_each_metal_has)": "Ga at 1.84 Å (4 O), Zn at 1.99 Å (4 O), Zn at 2.02 Å (4 O)", "initial-state_shift_in_r²SCAN_eV": -0.3, "shift_with_the_hole_eV": {"r²SCAN": -0.31, "LAK": -0.33, "HSE06": -0.31}}, {"line": "O 1s of atom 95", "neighbours_(and_how_many_O_each_metal_has)": "Zn at 2.01 Å (4 O), Zn at 2.03 Å (4 O), In at 2.14 Å (5 O), In at 2.22 Å (5 O)", "initial-state_shift_in_r²SCAN_eV": 0.45, "shift_with_the_hole_eV": {"r²SCAN": 0.28, "LAK": 0.3, "HSE06": 0.31}}, {"line": "O 1s of atom 107", "neighbours_(and_how_many_O_each_metal_has)": "Ga at 1.86 Å (4 O), Zn at 1.90 Å (4 O), Zn at 1.96 Å (4 O), Zn at 2.09 Å (5 O)", "initial-state_shift_in_r²SCAN_eV": -0.08, "shift_with_the_hole_eV": {"r²SCAN": 0.12, "LAK": 0.11, "HSE06": 0.11}}, {"line": "O 1s of atom 128", "neighbours_(and_how_many_O_each_metal_has)": "Ga at 1.86 Å (4 O), Zn at 1.97 Å (4 O), In at 2.06 Å (5 O)", "initial-state_shift_in_r²SCAN_eV": -0.03, "shift_with_the_hole_eV": {"r²SCAN": 0.04, "LAK": 0.07, "HSE06": 0.05}}, {"line": "O 1s of atom 149", "neighbours_(and_how_many_O_each_metal_has)": "Zn at 1.96 Å (4 O), Zn at 1.97 Å (4 O), Zn at 2.01 Å (4 O), In at 2.22 Å (6 O)", "initial-state_shift_in_r²SCAN_eV": -0.2, "shift_with_the_hole_eV": {"r²SCAN": -0.29, "LAK": -0.33, "HSE06": -0.31}}, {"line": "O 1s of atom 155", "neighbours_(and_how_many_O_each_metal_has)": "Zn at 1.90 Å (4 O), Zn at 1.90 Å (4 O), In at 2.10 Å (5 O)", "initial-state_shift_in_r²SCAN_eV": -0.57, "shift_with_the_hole_eV": {"r²SCAN": -0.64, "LAK": -0.66, "HSE06": -0.67}}], "initial-state_shifts_of_all_its_atoms_in_r²SCAN_eV": {"In": {"atoms": 12, "standard_deviation": 0.29, "least": -0.58, "most": 0.41, "mean_by_neighbours,_where_three_or_more_have_them": {"the 9 with 5 O": -0.04}}, "Ga": {"atoms": 12, "standard_deviation": 0.2, "least": -0.27, "most": 0.35, "mean_by_neighbours,_where_three_or_more_have_them": {"the 11 with 4 O": 0.0}}, "Zn": {"atoms": 48, "standard_deviation": 0.27, "least": -0.57, "most": 1.12, "mean_by_neighbours,_where_three_or_more_have_them": {"the 38 with 4 O": -0.01, "the 9 with 5 O": -0.1}}, "O": {"atoms": 84, "standard_deviation": 0.31, "least": -0.95, "most": 0.8, "mean_by_neighbours,_where_three_or_more_have_them": {"the 4 with Ga2Zn": 0.09, "the 6 with GaZn2": -0.17, "the 17 with GaZn3": 0.19, "the 3 with In2Zn": -0.18, "the 5 with In2Zn2": 0.05, "the 8 with InGaZn": -0.16, "the 5 with InGaZn2": 0.06, "the 3 with InZn2": -0.56, "the 16 with InZn3": -0.07, "the 11 with Zn4": 0.12}}}, "mean_binding_energy_of_O_1s_less_a_metal_line's,_less_the_same_in_its_crystalline_oxide_eV": {"In 3d, against In₂O₃": {"r²SCAN": 0.14, "LAK": 0.13, "HSE06": 0.09}, "Ga 2p, against β-Ga₂O₃": {"r²SCAN": -0.17, "LAK": -0.16, "HSE06": -0.17}, "Zn 2p, against ZnO": {"r²SCAN": -0.37, "LAK": -0.39, "HSE06": -0.35}}, "mean_seconds_for_one_hole_on_16_vCPUs,_with_the_last_two_starting_from_r²SCAN's_orbitals": {"the start in PBEsol": 230, "r²SCAN": 350, "LAK": 393, "HSE06": 2428}, "run_times": ["r²SCAN ground state, with core levels and field gradients, in VASP (156 atoms): 739 s on 16 vCPUs (AMD EPYC).", "single points with a core hole in r²SCAN, then LAK, then HSE06, in VASP, 14 runs (156 atoms): 2,399 to 4,118 s each on 16 vCPUs (AMD EPYC, Intel Xeon).", "LAK ground state, with core levels and field gradients, in VASP (156 atoms): 659 s on 16 vCPUs (Intel Xeon).", "HSE06 ground state, with core levels and field gradients, in VASP (156 atoms): 3,357 s on 16 vCPUs (AMD EPYC)."]}